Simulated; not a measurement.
{"material": "amorphous Ti₄₇Zn₃₄Nb₁₉ oxide", "family": "optical oxide films and glasses", "design": {"base": "Ti", "second": "Zn", "second_percent": 34, "third": "Nb", "third_percent": 19, "fourth": null, "fourth_percent": 0}, "nominal_atomic_percent": {"Nb": 6.9, "O": 63.7, "Ti": 17.06, "Zn": 12.34}, "method": "One cell of this glass, which learned potentials quenched from the melt and DFT then relaxed. One cell's values scatter about the glass's. Springs kept the hot anions from pairing. So fast a quench leaves more disorder than a real glass has, and the composition may really crystallise or unmix. VASP then calculated the cells in r²SCAN+rVV10 at one k-point, without spin. A learned potential proposes how the ions follow a strain or a field, and directions in which it slides are pinned. That can leave one cell's modulus a fifth too high. The moduli are Voigt's averages, an upper bound. Neighbours are counted within 1.32 times the cation's usual distance to its three nearest anions, and their means are over the cations. The mean bond length averages each kind of bond's median. The formation energy is from the elements' crystals and molecules, with no correction. The electrons' responses are plain r²SCAN's. The spectrum is of independent electrons on a finer mesh, with the empty bands raised by HSE06's shift. Tauc's line is fitted where α is 30,000 to 200,000 per cm, and no gap is given where it ends well below the cells' lowest transitions. The index is at 633 nm, from ε∞ in a finite field, with that spectrum's dispersion.", "check_against_measurements": {"summary": "Against measurements on dense films and bulk glasses of oxides and oxynitrides, this method's mean error, and its root-mean-square error in a change, were: density 1% low and 5% (45 cases); Young's modulus 18% low and 21% (29 cases); index 1% high and 3% (34 cases); dielectric constant κ 3% low and 37% (76 cases); Tauc gap 13% low and 23% (31 cases, and 1 with no value). Over amorphous materials of all sorts, they were 1% high and 2% for 50 bond lengths, and 1% high and 13% for 53 coordination numbers. No formation energy or thermal conductivity was compared.", "properties": {"density": {"bar": "met", "least_change_taken_as_resolved": "12%"}, "Young's modulus": {"bar": "missed, with an error in a change of 21% (23% among films), against a bar of 11% and 64% for predicting no change", "least_change_taken_as_resolved": "26%"}, "refractive index": {"bar": "missed, with an error in a change of 4.1% among films, against a bar of 3.5% and 19% for predicting no change", "least_change_taken_as_resolved": "7%"}, "dielectric constant κ": {"bar": "missed, with an error in a change of 37% (45% among films), against a bar of 15% and 90% for predicting no change", "least_change_taken_as_resolved": "57%"}, "Tauc gap": {"bar": "missed, with an error in a change of 23%, against a bar of 9% and 39% for predicting no change", "least_change_taken_as_resolved": "26%"}, "mean bond length": {"bar": "missed, with an error in a change of 2.7% among films, against a bar of 2% and 22% for predicting no change", "least_change_taken_as_resolved": "4%"}, "mean coordination number": {"bar": "missed, with an error in a change of 13% (15% among films), against a bar of 10% and 69% for predicting no change", "least_change_taken_as_resolved": "17%"}}}, "atoms_in_the_cell": {"Nb": 8, "O": 64, "Ti": 16, "Zn": 12}, "density_g_per_cm3": 4.353, "youngs_modulus_gpa": 91.369, "mean_coordination": 5.111, "mean_bond_length_angstrom": 1.943, "formation_energy_ev_per_atom": -2.756, "static_dielectric_constant": 20.917, "refractive_index": 2.185, "tauc_gap_ev": 4.196, "bulk_modulus_gpa": 76.159, "shear_modulus_gpa": 35.14, "electronic_dielectric_constant": 4.538, "hse06_gap_between_levels_at_gamma_ev": 4.056, "failures": [], "structure_from_the_learned_potential": {"cubic_cell_side_angstrom": 10.818, "positions_angstrom": {"Nb": [[2.958, 7.839, 9.121], [7.719, 8.189, 1.605], [3.125, 6.318, 1.667], [3.067, 0.865, 10.517], [0.439, 8.891, 5.249], [5.022, 5.02, 4.676], [6.312, 4.941, 10.783], [6.433, 1.984, 9.8]], "O": [[1.137, 10.619, 4.814], [7.812, 9.095, 10.619], [5.104, 8.531, 9.855], [7.421, 0.4, 8.959], [3.008, 5.048, 5.24], [2.784, 9.887, 9.494], [10.486, 8.949, 3.427], [1.915, 3.901, 8.977], [7.607, 3.736, 9.895], [6.836, 5.38, 4.438], [8.056, 4.882, 7.237], [9.703, 7.943, 1.025], [6.272, 9.11, 4.806], [9.951, 9.905, 9.217], [9.265, 4.241, 4.66], [1.768, 7.777, 5.009], [7.14, 1.47, 5.174], [4.957, 3.652, 3.372], [1.172, 3.656, 3.358], [0.235, 9.324, 7.091], [8.161, 6.97, 2.928], [1.297, 2.7, 5.981], [0.363, 5.343, 6.144], [7.216, 8.334, 7.785], [7.046, 6.79, 0.393], [9.005, 2.258, 6.692], [5.857, 8.581, 2.097], [5.022, 3.8, 9.327], [3.461, 10.789, 1.295], [5.71, 2.897, 0.61], [7.552, 1.254, 0.403], [8.099, 9.935, 2.63], [3.102, 2.618, 0.178], [1.458, 6.308, 2.609], [5.648, 0.283, 6.859], [3.736, 9.25, 3.68], [9.535, 7.725, 5.867], [3.549, 6.108, 9.4], [9.407, 7.362, 8.781], [0.142, 3.215, 0.639], [5.23, 3.858, 6.165], [10.276, 4.216, 8.728], [5.729, 1.001, 2.817], [6.296, 6.032, 9.094], [10.057, 0.106, 0.98], [9.71, 1.152, 3.87], [6.837, 2.529, 7.942], [8.545, 10.275, 6.607], [3.643, 1.365, 4.77], [3.164, 7.842, 0.689], [4.751, 0.949, 9.573], [2.1, 4.985, 0.661], [7.063, 4.685, 1.724], [9.875, 5.257, 2.246], [4.355, 6.387, 3.106], [3.956, 8.519, 7.498], [1.117, 7.905, 9.939], [7.821, 2.962, 3.196], [9.597, 1.864, 9.403], [1.908, 6.995, 7.738], [1.298, 1.172, 9.729], [2.49, 0.468, 7.273], [4.893, 6.941, 5.479], [4.555, 5.249, 0.698]], "Ti": [[8.782, 2.421, 4.799], [3.352, 4.331, 10.03], [1.376, 4.274, 5.113], [9.135, 8.693, 7.39], [0.381, 2.845, 9.757], [8.211, 4.962, 3.166], [0.669, 4.476, 1.881], [8.676, 3.484, 8.145], [2.094, 1.098, 5.678], [8.907, 0.388, 10.295], [9.794, 10.562, 2.71], [7.436, 0.794, 7.072], [6.187, 2.686, 2.363], [10.211, 8.274, 10.098], [5.046, 8.162, 3.83], [6.733, 7.867, 9.528]], "Zn": [[5.737, 8.522, 6.582], [4.567, 9.223, 0.795], [6.07, 4.616, 7.727], [1.035, 10.455, 8.472], [3.935, 0.288, 3.19], [3.042, 6.941, 6.176], [9.278, 5.749, 6.033], [10.534, 7.171, 2.556], [6.867, 10.714, 3.98], [4.157, 10.471, 7.922], [5.224, 1.933, 5.728], [0.885, 5.402, 8.04]]}}, "structure_relaxed_by_dft": {"cubic_cell_side_angstrom": 10.817, "positions_angstrom": {"Nb": [[2.96, 7.84, 9.129], [7.729, 8.191, 1.608], [3.124, 6.319, 1.667], [3.048, 0.856, 10.528], [0.441, 8.885, 5.244], [5.02, 5.022, 4.673], [6.314, 4.951, 10.784], [6.399, 1.981, 9.796]], "O": [[1.151, 10.62, 4.842], [7.822, 9.105, 10.617], [5.097, 8.529, 9.854], [7.413, 0.393, 8.955], [3.006, 5.045, 5.233], [2.773, 9.889, 9.495], [10.497, 8.959, 3.411], [1.909, 3.885, 8.976], [7.61, 3.742, 9.883], [6.832, 5.396, 4.429], [8.047, 4.882, 7.24], [9.693, 7.92, 1.022], [6.298, 9.093, 4.802], [9.947, 9.9, 9.211], [9.249, 4.253, 4.668], [1.768, 7.765, 4.996], [7.14, 1.468, 5.18], [4.944, 3.665, 3.349], [1.171, 3.624, 3.345], [0.255, 9.308, 7.092], [8.168, 6.979, 2.94], [1.271, 2.72, 5.993], [0.361, 5.352, 6.124], [7.223, 8.346, 7.791], [7.041, 6.8, 0.4], [8.988, 2.256, 6.696], [5.86, 8.588, 2.096], [5.03, 3.799, 9.318], [3.445, 10.783, 1.309], [5.715, 2.902, 0.604], [7.538, 1.261, 0.397], [8.104, 9.935, 2.637], [3.116, 2.608, 0.175], [1.462, 6.295, 2.613], [5.659, 0.258, 6.847], [3.75, 9.261, 3.699], [9.542, 7.73, 5.857], [3.546, 6.094, 9.41], [9.415, 7.355, 8.773], [0.129, 3.204, 0.636], [5.233, 3.854, 6.157], [10.272, 4.215, 8.713], [5.727, 1.009, 2.814], [6.305, 6.043, 9.089], [10.049, 0.097, 0.972], [9.722, 1.147, 3.886], [6.818, 2.517, 7.941], [8.576, 10.275, 6.606], [3.642, 1.386, 4.775], [3.162, 7.838, 0.677], [4.74, 0.945, 9.568], [2.103, 4.969, 0.668], [7.084, 4.679, 1.71], [9.879, 5.254, 2.254], [4.357, 6.393, 3.106], [3.952, 8.518, 7.502], [1.12, 7.908, 9.941], [7.827, 2.964, 3.2], [9.584, 1.867, 9.401], [1.914, 6.982, 7.747], [1.281, 1.169, 9.734], [2.498, 0.495, 7.279], [4.897, 6.938, 5.485], [4.557, 5.241, 0.705]], "Ti": [[8.779, 2.422, 4.802], [3.349, 4.33, 10.023], [1.369, 4.276, 5.097], [9.15, 8.691, 7.391], [0.371, 2.838, 9.749], [8.215, 4.965, 3.169], [0.667, 4.456, 1.874], [8.665, 3.489, 8.163], [2.092, 1.122, 5.682], [8.886, 0.388, 10.296], [9.796, 10.57, 2.71], [7.452, 0.785, 7.076], [6.184, 2.698, 2.366], [10.208, 8.277, 10.095], [5.055, 8.163, 3.829], [6.733, 7.871, 9.525]], "Zn": [[5.744, 8.526, 6.582], [4.56, 9.219, 0.801], [6.064, 4.622, 7.723], [1.036, 10.462, 8.459], [3.928, 0.303, 3.198], [3.044, 6.942, 6.175], [9.271, 5.756, 6.034], [10.543, 7.171, 2.561], [6.862, 10.715, 3.983], [4.16, 10.472, 7.917], [5.222, 1.923, 5.759], [0.903, 5.374, 8.018]]}}, "run_times": ["melt and quench on the learned potential PET-MAD-S 1.6, 6 runs (96 to 100 atoms): 3,799 to 6,730 s each on 4 vCPUs (AMD EPYC, Intel Xeon).", "r²SCAN+rVV10 relaxation in VASP, 6 runs (96 to 100 atoms): 653 to 6,330 s each on 16 vCPUs (AMD EPYC, Intel Xeon).", "r²SCAN response to a field in VASP, 4 runs (96 to 100 atoms): 1,853 to 3,252 s each on 16 vCPUs (AMD EPYC, Intel Xeon).", "r²SCAN+rVV10 force constants in VASP, 4 runs (96 to 100 atoms): 1,190 to 1,675 s each on 16 vCPUs (AMD EPYC, Intel Xeon).", "r²SCAN+rVV10 elastic constants in VASP, 6 runs (96 to 100 atoms): 1,774 to 3,761 s each on 16 vCPUs (AMD EPYC, Intel Xeon).", "HSE06 levels in VASP, 4 runs (96 to 100 atoms): 187 to 382 s each on 16 vCPUs (AMD EPYC, Intel Xeon).", "r²SCAN optical spectrum in VASP, 4 runs (96 to 100 atoms): 578 to 709 s each on 16 vCPUs (Intel Xeon)."]}